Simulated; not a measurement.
{"formula": "Mg2FeIr5B2", "space_group": "P4/mbm", "property": "surface energy and work function", "of": {"face": "(1 0 0)", "terminations": ["B, with Ir at 0.51 Å beneath it as cut", "Mg, with Ir at 0.35 Å beneath it as cut"]}, "method": {"name": "r²SCAN on a slab", "program": "dft", "known_error": "In our r²SCAN tests on four faces of Fe and Ni, work functions were 0.25 to 1.0 eV too low, and Fe's mean surface energy matched measurement; other magnets' are untested."}, "notes": ["The slab was started in the crystal's magnetic order, and no other was tried at the face.", "The surface stress is rough: in our test on one face of a metal, it went from 0.8 to 1.9 N/m with the mesh and the thickness.", "The moments are sizes, for each element's outermost atoms, however deep those lie. Each is within a sphere whose radius is about 0.4 of its atom's shortest bond, so a change in that bond at the face changes the value by that alone.", "The cut breaks 21.9 Mg–Ir (2.76 to 2.93 Å), 14.6 Ir–Ir (2.76 to 3.00 Å), 11.0 Mg–B (2.63 to 2.87 Å), 7.3 Fe–Ir (2.57 Å) and 7.3 Ir–B (2.16 Å) bonds per nm², for the two new faces together.", "The slab's two sides differ, so its energy and stress are their means, and any pair of numbers is in the order of the terminations.", "The slab is bare and stoichiometric. A learned potential (PET-OMat) chose its cut and starting positions, from which r²SCAN relaxed it, with its middle held. A reconstruction may have been missed, and no other thickness was tried.", "The values leave out spin–orbit coupling.", "The remaining notes are on the crystal's structure and ground state.", "r²SCAN can give a metal moments that are too large, or that the real one lacks, and can choose the wrong order."], "values": {"mean_surface_energy_J_per_m2": 2.38, "work_function_eV": [5.19, 4.55], "mean_tensile_surface_stress_averaged_over_directions_N_per_m": 1.3, "outer_atoms_move_out_from_slab_middle_A": [{"B": -0.46}, {"Mg": -0.19}], "moment_within_spheres_of_topmost_atoms_μB": [{"Fe": 3.34}, {"Fe": 3.16}], "their_moment_within_spheres_in_the_crystal_μB": [{"Fe": 3.26}, {"Fe": 3.26}]}, "structure": {"cell": {"a": 9.375, "c": 2.919}, "sites": [["Mg", "4g", 0.1766, 0.6766, 0], ["Fe", "2a", 0, 0, 0], ["Ir", "2c", 0, 0.5, 0.5], ["Ir", "8j", 0.0711, 0.2141, 0.5], ["B", "4g", 0.3742, 0.8742, 0]], "relaxed_in": "r²SCAN", "starting_structure": "a calculated one from the Materials Project", "slab": {"atoms": 80, "thickness_A": 18.8, "surface_cell": {"a": 2.92, "b": 18.75, "gamma": 90.0}}}, "ground_state": {"method": "r²SCAN", "program": "dft", "energy_above_hull_meV_per_atom": 0, "magnetic_order": "antiferromagnetic"}, "notes_on_the_results": {"notes": ["Another cut of this face gives 2.38 J/m², as the mean of its two sides."]}, "run_times": {"this_property": ["The learned potential PET-OMat, first guess at the structure, which DFT may not use (40 atoms): 13 s on 4 vCPUs (AMD EPYC).", "The learned potential PET-OMat, screening and relaxations of candidate slabs, 3 runs (at most 96 atoms): from 76 s (1 face) to 3.6 min (3 faces) on 16 vCPUs (AMD EPYC), summing to 6.3 min.", "r²SCAN relaxation in a fixed cell (80 atoms, 26 k-points, spin-polarised, cell with vacuum, 4 steps): 15 s on one H100 GPU.", "r²SCAN relaxation in a fixed cell, 4 runs (spin-polarised, cell with vacuum, 5 steps): from 69 s (40 atoms, 39 k-points) to 22 min (80 atoms, 26 k-points) on 16 vCPUs, summing to 50 min.", "r²SCAN single point, 2 runs (spin-polarised): 7 s (40 atoms, 475 k-points) and 15 s (80 atoms, 57 k-points, cell with vacuum) on one H100 GPU.", "r²SCAN single point, 5 runs (spin-polarised): from 97 s (40 atoms, 399 k-points) to 25 min (80 atoms, 38 k-points, cell with vacuum) on 16 vCPUs, summing to 43 min.", "r²SCAN single point, 2 runs (40 atoms, 95 k-points, spin-polarised, cell with vacuum): 8.7 to 13 min each on 4 vCPUs (Intel Xeon).", "r²SCAN relaxation in a fixed cell (40 atoms, 39 k-points, spin-polarised, cell with vacuum, 6 steps): 4.2 min on 16 vCPUs (Intel Xeon).", "Together these used 29 vCPU-hours and 37 s of an H100.", "These runs were for 6 cuts of its faces together."]}}